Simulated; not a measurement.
{"formula": "Li5La5Si4N12", "space_group": "P-4b2", "property": "point defect", "of": {"defect": "Zr on La's site", "site": ["La", "2d", 0, 0.5, 0.5]}, "method": {"name": "HSE06 supercell at one k-point, with the atoms held where r²SCAN left them after a search in PBEsol, and corrected for its size", "program": "VASP 6.6.1, with our DFT code for the band gap and the permittivities, and pydefect 0.10.1 for the correction"}, "notes": ["Charges from +1 to −1 were calculated, in a supercell of 104 atoms whose images lie 11.2 Å apart. There, at one mean-value k-point, away from Γ, VASP relaxed twelve defect structures with PBEsol, and then, with r²SCAN, the best at each charge that the defect held. A relaxation stops, often at its first step in the second functional, once it is predicted to gain under 4 meV more in the first or 8 meV in the second, and that gain is counted. One that runs out of steps may have up to 50 meV left. The size correction (after Kumagai and Oba) uses a static permittivity of 17.3 to 18.5 by axis. Of two sites it is on the one that is lowest at a charge of +1, by 0.17 eV in PBEsol. Its other charges were started only there, and on another site its levels may differ.", "VASP then ran HSE06 on four of the defect's structures and on the perfect cell, with the atoms held. Those are the states that were stable in r²SCAN or might become so, with any other spin that lay lowest in PBEsol but that neither of the two could hold, and the hybrid hasn't tested any other charge. The valence-band top is the perfect cell's highest level, moved by r²SCAN's step from its k-point to the true top, and the gap of 3.5 eV is HSE06's by our DFT code.", "Where Zr has a partly filled d or f shell, its levels are less sure, since its structures and spins come from semilocal functionals, and a hybrid too can misplace such a shell. Much of the conduction-band bottom lies on La, whose 4f levels r²SCAN misplaces, so the defect's levels are less sure than usual.", "Each charge's spin was chosen at a k-point that splits degenerate levels, and in PBEsol unless another came close there, so a higher one may be the true one. Only the nearest neighbours are listed, so longer bonds may be left out.", "The remaining notes are on the crystal's structure and ground state.", "The gap in r²SCAN is typically 20 to 30% too narrow, by our tests."], "caution": "Some of these results are doubtful; see the notes after them.", "values": {"host_band_gap_eV": 3.54, "stable_charges": null, "transition_levels": [{"charges": "+1/-1", "above_valence_band_eV": null, "below_conduction_band_eV": null}]}, "structure": {"cell": {"a": 11.043, "c": 5.586}, "sites": [["Li", "2c", 0, 0.5, 0], ["Li", "8i", 0.1153, 0.293, 0.1443], ["La", "2d", 0, 0.5, 0.5], ["La", "8i", 0.1178, 0.8773, 0.2672], ["Si", "8i", 0.1105, 0.7323, 0.7628], ["N", "4g", 0.2128, 0.7128, 0], ["N", "4h", 0.1722, 0.6722, 0.5], ["N", "8i", 0.0301, 0.3325, 0.8051], ["N", "8i", 0.1062, 0.8909, 0.734]], "relaxed_in": "r²SCAN", "starting_structure": "a calculated one from the Materials Project"}, "ground_state": {"method": "r²SCAN", "program": "our DFT code", "energy_above_hull_meV_per_atom": 0, "magnetic_order": "none"}, "notes_on_the_results": {"notes": ["As the Fermi level rises through the gap, the defect's charge seems to go from +1 to −1. (+1/−1) isn't settled: at a charge of 0, the study in r²SCAN, with self-interaction taken out, traps its electron, and the hybrid binds it less than that study does, and by under 0.6 eV if at all, on a structure from that study. Whatever that state's energy, the charges +1 and −1 cross 3.33 eV above the valence-band top and 0.21 eV below the conduction-band bottom, so the donor level is at least that deep. The charge of −1 may not be stable at all, since the state at a charge of 0 may lie lower.", "Counting from the valence-band top, the study from r²SCAN's energies, in the same gap, has (+1/0) at 3.20 eV. That study's energy at a charge of 0 isn't plain r²SCAN's, whose self-interaction tends to spread a carrier. The trapped electron's energy is taken from its orbital, as calculated in the same structure without that carrier.", "At a charge of +1, it has 6 N at 2.25 to 2.60 Å and 2 Li at 2.74 Å, where La had 6 N at 2.54 to 2.69 Å and 2 Li at 2.79 Å. At a charge of −1, it has 4 N at 2.15 to 2.31 Å and 2 Li at 2.66 to 2.94 Å, where La had 6 N at 2.54 to 2.69 Å and 2 Li at 2.79 Å (of which 2 N are now 3.25 to 3.56 Å away), and lies 0.7 Å off the site.", "With self-interaction taken out, the study in r²SCAN traps an electron 0.33 eV from the conduction-band bottom, at a charge of 0. Methods can differ by half an eV or more on such a carrier, even on one structure.", "These further numbers aren't settled. A state at a charge of 0 isn't counted, since a carrier is bound less than in r²SCAN with its self-interaction taken out. If it is counted, then by HSE06's own states, at +1, 0 and −1, the metastable (+1/0) lies 0.16 eV below the conduction-band bottom.", "No starting structure put a second electron into the first one's distortion, so a state with two may lie lower than any here, which would deepen its level or add one.", "HSE06 often makes so wide a gap too narrow, by a few tenths of an eV or, in the widest, by over 2 eV, so levels may lie further from one edge or both than is given, and one just inside the true gap may be missed."], "on_the_method": {"known_error": "Twenty donors' levels were 0.13 eV from measured ones on average, but the eight deeper than 0.1 eV were 0.3 off and the worst 1.2."}}, "run_times": {"this_property": ["Our DFT code, r²SCAN single point (52 atoms, 12 k-points): 20 s on 4 vCPUs (Intel Xeon).", "Our DFT code, HSE06 single point with band energies (52 atoms, 12 k-points, bands at 2 k-points): 3.7 min on 32 vCPUs (Intel Xeon).", "Our DFT code, r²SCAN single point with band energies (52 atoms, 32 k-points, bands at 4 k-points): 20 s on 16 vCPUs (Intel Xeon).", "Our DFT code, r²SCAN DFPT Γ-point phonons, permittivity and Born charges with their ground state (52 atoms, 24 k-points, further k-points of its own for the field's response): 1.8 min on 16 vCPUs (AMD EPYC).", "pydefect, finite-size charge corrections, 18 runs: 2 to 6 s each on 4 vCPUs (AMD EPYC), summing to 52 s.", "Its runs, timed or not, include those on the perfect crystal, and the semilocal search for the defect's structures."]}}